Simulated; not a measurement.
{"formula": "Li5IrO5", "space_group": "C2/m", "property": "band gap", "method": {"name": "HSE06, without phonons or spin–orbit coupling", "program": "dft", "known_error": "In our tests HSE06 left no gap in two magnets that are measured to have one of about 1 eV or more."}, "notes": ["The calculation keeps the crystal's symmetry, so it could miss a gap that needs orbitals or charges to order, or atoms to pair.", "Spin–orbit coupling, which is left out, can open a gap in a partly filled 4d or 5d shell.", "The remaining notes are on the crystal's structure and ground state.", "Without a U, r²SCAN can turn an insulating oxide or halide with moments into a metal.", "The magnetic orders were compared without spin–orbit coupling, which is strong on Ir, and can change which is lowest.", "r²SCAN can give a metal moments that are too large, or that the real one lacks, and can choose the wrong order."], "caution": "The crystal's structure or ground state is in some doubt; see the notes after the results.", "structure": {"cell": {"a": 9.621, "b": 3.885, "c": 5.764, "beta": 108.42}, "sites": [["Li", "2a", 0, 0, 0], ["Li", "4i", 0.2902, 0, 0.1565], ["Li", "4i", 0.3077, 0, 0.6391], ["Ir", "2c", 0, 0, 0.5], ["O", "2d", 0, 0.5, 0.5], ["O", "4i", 0.1466, 0, 0.3251], ["O", "4i", 0.1546, 0, 0.82]], "relaxed_in": "r²SCAN", "starting_structure": "a calculated one, made by putting other elements into a structure from the Materials Project or the Crystallography Open Database and relaxing it with the learned potential PET-OMat"}, "values": {"band_gap_eV": 0.0}, "ground_state": {"method": "r²SCAN", "program": "dft", "energy_above_hull_meV_per_atom": 24, "band_gap_eV": 0.0, "band_gap_with_spin_orbit_eV": 0.0, "magnetic_order": "antiferromagnetic"}, "notes_on_the_results": {"notes": ["The remaining notes are on the crystal's structure and ground state.", "Spin–orbit coupling takes the ground state's density of states at the Fermi level from 0.09 to 0.11 per eV per atom.", "By the formula's charges, its Ir has four 5d electrons, and in an octahedron spin–orbit coupling usually leaves such an ion with no moment (J = 0). So the real crystal may well have no moments on Ir, and no order of them. In our tests K₂OsBr₆ and Ba₂YIrO₆ kept their moments even with the coupling, though both are really non-magnetic (Warzanowski et al., doi:10.1103/PhysRevB.108.125120, 2023; and Hammerath et al., arXiv:1707.06027, 2017)."]}, "run_times": {"this_property": ["HSE06 single point with band energies, 2 runs (22 atoms, 108 k-points, bands at 9 k-points, spin-polarised): 46 s to 3.1 min each on 16 vCPUs.", "PBEsol+U single point, 5 runs (22 atoms, 24 k-points, spin-polarised): 10 to 13 s each on 4 vCPUs (Intel Xeon), summing to 55 s.", "PBEsol+U search for the lowest filling of the orbitals (22 atoms, 24 k-points, spin-polarised, light settings): 29 s on 4 vCPUs (Intel Xeon).", "Together these used 67 vCPU-minutes."]}}